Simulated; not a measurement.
{"formula": "MgCd4Te5", "space_group": "R3m", "property": "point defect", "of": {"defect": "Cd on Te's site", "site": ["Te", "3a", 0, 0, 0.7493]}, "method": {"name": "HSE06 supercell at one k-point, with the atoms held where r²SCAN+rVV10 left them after a search in PBEsol, and corrected for its size", "program": "VASP 6.6.1, with our DFT code for the band gap and the permittivities, and pydefect 0.10.1 for the correction", "known_error": "This sort of defect wasn't checked systematically, but donors' levels deeper than 0.1 eV were 0.3 eV from measured ones on average, and anion vacancies' 0.5 eV."}, "notes": ["Only the nearest neighbours are listed, so longer bonds may be left out.", "The remaining notes are on the crystal's structure and ground state.", "The gap in r²SCAN+rVV10 is typically 20 to 30% too narrow, by our tests.", "With spin–orbit coupling a gap in r²SCAN+rVV10 is usually too narrow, so it needn't be nearer the real one than the gap without."], "caution": "Some of these results are doubtful; see the notes after them.", "values": {"host_band_gap_eV": 1.78, "stable_charges": [2, 0, -1], "further_charges_may_be_stable": true, "transition_levels": [{"charges": "+2/0", "above_valence_band_eV": 1.07, "below_conduction_band_eV": 0.71}, {"charges": "0/-1", "above_valence_band_eV": 1.73, "below_conduction_band_eV": 0.05}]}, "structure": {"cell": {"a": 4.601, "c": 56.287}, "sites": [["Mg", "3a", 0, 0, 0], ["Cd", "3a", 0, 0, 0.1998], ["Cd", "3a", 0, 0, 0.3991], ["Cd", "3a", 0, 0, 0.6001], ["Cd", "3a", 0, 0, 0.7995], ["Te", "3a", 0, 0, 0.1496], ["Te", "3a", 0, 0, 0.3488], ["Te", "3a", 0, 0, 0.5499], ["Te", "3a", 0, 0, 0.7493], ["Te", "3a", 0, 0, 0.9504]], "relaxed_in": "r²SCAN+rVV10", "starting_structure": "a calculated one from the Alexandria database"}, "ground_state": {"method": "r²SCAN+rVV10", "program": "our DFT code", "energy_above_hull_meV_per_atom": 1, "magnetic_order": "none"}, "notes_on_the_results": {"notes": ["Charges from +2 to −4 were calculated, in a supercell of 70 atoms whose images lie 12.2 Å apart. There, at one mean-value k-point, away from Γ, VASP relaxed 24 defect structures with PBEsol, and then, with r²SCAN+rVV10, the best at each charge that the defect held. A relaxation stops, often at its first step in the second functional, once it is predicted to gain under 4 meV more in the first or 8 meV in the second, and that gain is counted. One that runs out of steps may have up to 50 meV left. The size correction (after Kumagai and Oba) uses a static permittivity of 9.6 to 9.8 by axis. Of three sites it is on the one that is lowest at a charge of −4, by 0.21 and 1.10 eV in PBEsol. Its other charges were started only there, and on another site its levels may differ. Of the five sites that Te has, only three were calculated.", "VASP then ran HSE06 on five of the defect's structures and on the perfect cell, with the atoms held. Those are the states that were stable in r²SCAN or might become so, and the hybrid hasn't tested any other charge. The valence-band top is the perfect cell's highest level, moved by r²SCAN's step from its k-point to the true top, and the gap of 1.8 eV is HSE06's by our DFT code. These values leave out spin–orbit coupling, which narrows the ground state's gap by 0.26 eV.", "As the Fermi level rises through the gap, the defect's charge goes from +2 to 0, then −1. (+2/0) lies 1.07 eV above the valence-band top and 0.71 eV below the conduction-band bottom. It takes more than one electron at once, but there the charge +1 lies 0.04 eV higher, so near that a negative U isn't shown. (0/−1) lies 1.73 eV above the valence-band top and 0.05 eV below the conduction-band bottom.", "Counting from the valence-band top, the study from r²SCAN+rVV10's energies, in the same gap, has (+2/0) at 0.83 eV; (0/−1) at 1.64 eV.", "At a charge of −1, with one unpaired electron and 59% of the atoms' spin on three Cd, it has 4 Cd at 2.72 to 2.86 Å, where Te had 4 Cd at 2.82 Å, and lies 0.4 Å off the site, and 2 Cd atoms have moved 0.9 to 1.0 Å off their sites. At a charge of 0, it has 4 Cd at 2.81 to 2.87 Å, where Te had 4 Cd at 2.82 Å, and lies 0.3 Å off the site, and 2 Cd atoms have moved 0.9 to 1.0 Å off their sites. At a charge of +2, it has 3 Cd at 2.99 to 3.12 Å, where Te had 4 Cd at 2.82 Å (of which 1 Cd is now 4.73 Å away), and lies 1.2 Å off the site.", "The level (0/−1) lies so near the conduction-band bottom that the charge −1 may not be stable."]}, "run_times": {"this_property": ["Our DFT code, r²SCAN single point, 2 runs (10 atoms): 10 s (25 k-points) and 19 s (128 k-points) on 4 vCPUs (AMD EPYC).", "Our DFT code, r²SCAN single point with band energies, 3 runs (10 atoms): from 15 s (25 k-points, bands at 7 k-points) to 30 s (64 k-points, bands at 4 k-points) on 4 vCPUs, summing to 71 s.", "Our DFT code, HSE06 single point (10 atoms, 49 k-points): 62 s on 16 vCPUs (AMD EPYC).", "Our DFT code, r²SCAN DFPT Γ-point phonons, permittivity and Born charges with their ground state (10 atoms, 100 k-points, further k-points of its own for the field's response): 2.1 min on 16 vCPUs (AMD EPYC).", "pydefect, finite-size charge corrections, 39 runs: 1 to 6 s each on 4 vCPUs (AMD EPYC), summing to 99 s.", "Its runs, timed or not, include those on the perfect crystal, and the semilocal search for the defect's structures."]}}